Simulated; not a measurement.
{"formula": "LiEuP4O12", "space_group": "C2/c", "property": "magnetic ground state among collinear orders", "method": {"name": "r²SCAN", "program": "dft", "known_error": "On compounds whose moments are Eu's in our tests, it told rightly whether a magnet has a net moment or is an antiferromagnet in 40 of 65, gave a net moment to 25 of the 51 antiferromagnets, and gave moments to all 6 that have no magnetic order. Its competing phases and elements may have used one too. Put on one zero, their energies agreed within 0.13 meV per atom in nine of ten, but about one magnetic run in fifty ended in another state."}, "notes": ["The moments are spins alone, and a site's is that within a sphere whose radius is about 0.4 of its atom's shortest bond.", "r²SCAN puts Eu's filled 4f levels too high, which narrows the gap of a compound of divalent Eu or closes it, and its volume can be 5% too small. It also binds trivalent Eu too weakly, by about 0.6 eV for each Eu atom beyond its usual error, in our test against measurement.", "Beside the open 4f shell of trivalent Ce, Eu or Yb, the gap in r²SCAN usually opens at the 4f levels, and was 4 to 8 times too narrow in our tests on five oxides."], "caution": "Some of these results are doubtful; see the notes after them.", "structure": {"cell": {"a": 16.35, "b": 7.051, "c": 9.704, "beta": 126.11}, "sites": [["Li", "4e", 0, 0.2027, 0.25], ["Eu", "4e", 0, 0.6989, 0.25], ["P", "8f", 0.1376, 0.0586, 0.1614], ["P", "8f", 0.1478, 0.3414, 0.5958], ["O", "8f", 0.0646, 0.0067, 0.2009], ["O", "8f", 0.0732, 0.4046, 0.4159], ["O", "8f", 0.1138, 0.2226, 0.047], ["O", "8f", 0.1284, 0.3812, 0.7249], ["O", "8f", 0.1591, 0.1173, 0.5842], ["O", "8f", 0.2439, 0.0862, 0.3432]], "relaxed_in": "r²SCAN", "starting_structure": "a calculated one from the Materials Project"}, "values": {"magnetic_order": "ferromagnetic", "kind_of_order_is_decided_in_this_method": false, "net_moment_μB_per_formula_unit": 6.0, "magnetisation_T": 0.31, "site_moments_μB": {"Eu": 5.93}, "list_of_orders": [{"order": "parallel spins", "energy_meV_per_magnetic_atom": 0}, {"order": "spins opposed in none of the Eu–Eu pairs at 5.60 Å, none at 6.45 Å and all at 6.64 Å", "energy_meV_per_magnetic_atom": 0.1}, {"order": "spins opposed in none of the Eu–Eu pairs at 5.60 Å, all at 6.45 Å and half at 6.64 Å", "energy_meV_per_magnetic_atom": 0.1}, {"order": "spins opposed in half of the Eu–Eu pairs at 5.60 Å, half at 6.45 Å and all at 6.64 Å", "energy_meV_per_magnetic_atom": 0.1}, {"order": "spins opposed in all of the Eu–Eu pairs at 5.60 Å, none at 6.45 Å and half at 6.64 Å", "energy_meV_per_magnetic_atom": 0.1}]}, "ground_state": {"method": "r²SCAN", "program": "dft", "energy_above_hull_meV_per_atom": 0}, "notes_on_the_results": {"notes": ["By their coarse meshes of k-points, the list's energies can be several meV off.", "The lowest orders that were compared lie within 1 meV per magnetic atom of each other, so in this method the crystal would order only below about 10 K, if at all, unless other pairs of spins couple more strongly.", "Its Eu has a moment of about 6 μB, which marks it as trivalent, or nearly so. The real trivalent ion has no moment in its ground state, since its orbital moment, which is left out here, cancels its spin. r²SCAN also puts its one empty majority-spin 4f level at or just above the Fermi level, which closes any real gap or makes it far too narrow.", "The magnetic order is undecided, since the lowest states are too close to rank with confidence. One of them has opposed spins and no net moment, and the values are for another.", "This is the lowest state found from nine collinear starts. The list's distances and energies, per Eu, are from rougher runs with fewer k-points, on the structure relaxed from parallel spins. In the rougher runs, an opposed order at +0.1 meV per Eu has a gap in r²SCAN that is 0.05 eV wider than parallel spins'. The list leaves out further states, from +0.1 up."]}}